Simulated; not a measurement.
{"formula": "Rb2NaAl6F21", "space_group": "C2", "property": "point defect", "of": {"defect": "Rb vacancy"}, "method": {"name": "r²SCAN supercell at one k-point, searched from several starting structures in PBEsol, corrected for its size, and set against HSE06's band edges", "program": "VASP 6.6.1, with our DFT code for the band edges and the permittivity, and pydefect 0.10.1 for the correction"}, "notes": ["The remaining notes are on the crystal's structure and ground state.", "The gap of a halide in r²SCAN is typically 25 to 35% too narrow, by our tests."], "caution": "Some of these results are doubtful; see the notes after them.", "structure": {"cell": {"a": 12.044, "b": 6.975, "c": 10.149, "beta": 113.2}, "sites": [["Rb", "4c", 0.1368, 0, 0.9067], ["Na", "2a", 0, 0.4787, 0], ["Al", "4c", 0.0635, 0.4651, 0.6909], ["Al", "4c", 0.1867, 0.2154, 0.31], ["Al", "4c", 0.1867, 0.716, 0.307], ["F", "2b", 0, 0.5127, 0.5], ["F", "4c", 0.0347, 0.6489, 0.2861], ["F", "4c", 0.0526, 0.2839, 0.3397], ["F", "4c", 0.1075, 0.2239, 0.1252], ["F", "4c", 0.1231, 0.4222, 0.8757], ["F", "4c", 0.1402, 0.717, 0.12], ["F", "4c", 0.1454, 0.9647, 0.3118], ["F", "4c", 0.1603, 0.2833, 0.6641], ["F", "4c", 0.1754, 0.6495, 0.712], ["F", "4c", 0.2308, 0.4656, 0.3133], ["F", "4c", 0.2305, 0.7045, 0.4989]], "relaxed_in": "r²SCAN", "starting_structure": "a measured one from the Crystallography Open Database"}, "values": {"stable_charges": null, "transition_levels": null, "formation_energy_with_fermi_level_at_valence_band_top_eV": null, "formation_energy_with_fermi_level_in_mid_gap_eV": null}, "ground_state": {"method": "r²SCAN", "program": "our DFT code", "energy_above_hull_meV_per_atom": 1, "magnetic_order": "none"}, "notes_on_the_results": {"notes": ["By its imaginary polar vibration the perfect crystal would distort at 0 K, and these numbers are for the undistorted form.", "Charges from +1 to −1 were calculated, in a supercell of 90 atoms whose images lie 10.1 Å apart. There, at one mean-value k-point, away from Γ, VASP relaxed seven defect structures with PBEsol, and then, with r²SCAN, the best at each charge that the defect held. A relaxation stops, often at its first step in the second functional, once it is predicted to gain under 4 meV more in the first or 8 meV in the second, and that gain is counted. One that runs out of steps may have up to 50 meV left. The size correction (after Kumagai and Oba) uses a static permittivity taken as 4.8 to 11.6 by axis. In our DFT code's perturbation theory with r²SCAN a polar vibration is imaginary, at 26i cm⁻¹, so the crystal has no static permittivity of its own, and that vibration is taken as real and very soft.", "The band edges are HSE06's, by our DFT code, 9.6 eV apart. Aligned by the mean electrostatic potential, HSE06's valence-band top lies 1.14 eV below r²SCAN's, and its conduction-band bottom 0.19 eV above r²SCAN's, whose gap is 8.24 eV with the supercell's settings. Unless it is said below, a deep level stays put while those edges move, so its depth changes by that edge's shift.", "The defect's levels aren't settled, since at a charge of +1 a run didn't finish or didn't settle.", "The study goes on without counting those runs of the defect, so none of the numbers below is settled. As the Fermi level rises through the gap, the defect's charge goes from 0 to −1. (0/−1) lies 2.90 eV above the valence-band top and 6.66 eV below the conduction-band bottom: its hole traps itself on a single F (one with 1 Al, 1 Na and 1 Rb neighbours). That comes from the closed shell's own orbital, counted from the band edge, which avoids the self-interaction that spreads such a carrier. This level moves with that edge, so HSE06's shift is no part of its depth.", "At a charge of −1, its 12 nearest F (at first 2.85 to 3.30 Å away) move about 0.05 Å outwards. At a charge of 0 the defect has the trapped hole. 95% of its orbital is on one F. The F's bond to Al, of 1.72 Å, lengthens by 0.38 Å, its bond to Na, of 2.21 Å, lengthens by 0.29 Å, and its bond to Rb, of 3.04 Å, lengthens by 0.65 Å. The F moves 0.56 Å relative to those neighbours.", "Formation energy, not settled: −0.83 eV with the Fermi level in mid-gap (1.05 eV at the valence-band top and −5.61 eV at the conduction-band bottom), under the conditions of growth that favour the defect most, with a chemical potential, counted from the element at 0 K, of −5.48 eV for Rb, in equilibrium with F₂ gas at 1000 K and 1 bar, solid AlF₃ from the Materials Project, solid Rb₂NaAl₃F₁₂ from the Materials Project and solid Na₅Al₃F₁₄ from the Materials Project. Under the conditions that favour it least, it costs 4.20 eV more. Where the energy is below zero, the defect would form until it had moved the Fermi level. These energies put the crystal 1 meV per atom above its competing phases of other formulas, which is within the functional's error, so it is taken as level with them, which narrows the chemical potentials' range or fixes them.", "At a charge of 0 the defect can capture an electron from the conduction-band bottom, which frees 6.66 eV. Its luminescence isn't settled, since its levels aren't, so these numbers are only for information. The atoms then move, by 7.5 amu^½ Å in mass-weighted distance, and give 2.42 eV to phonons, so the emission peaks at 4.24 eV. Of that relaxation, 0.71 eV is the correction for the cell's size, mostly for the ions' polarisation beyond it. The motion and its forces are only those within the cell. By the forces that set off that motion, the phonons' mean energy is 50 meV, and so the Huang–Rhys factor is 49. That makes the band 0.82 eV wide at half its height in the cold, and 0.95 eV at 300 K. The two states' parabolas cross 1.9 eV up, which is the classical barrier to capture without light. Any error in HSE06's gap passes into these energies.", "At a charge of +1 at least one starting structure didn't settle, or rearranged the whole cell, and is left out."], "on_the_method": {"known_error": "This sort of defect wasn't checked systematically, but donors' levels deeper than 0.1 eV were 0.4 eV from measured ones on average, and anion vacancies' 0.6 eV; formation energies were 0.5 eV off for Schottky and Frenkel pairs, nearly all in halides, and a like calculation of neutral oxygen vacancies was 0.8 eV off."}}, "run_times": {"this_property": ["Our DFT code, r²SCAN single point (30 atoms, 24 k-points): 17 s on 4 vCPUs (Intel Xeon).", "Our DFT code, HSE06 single point with band energies (30 atoms, 15 k-points, bands at 1 k-point): 96 s on 16 vCPUs (AMD EPYC).", "Our DFT code, r²SCAN single point with band energies (30 atoms, 63 k-points, bands at 4 k-points): 12 s on 16 vCPUs (AMD EPYC).", "Our DFT code, r²SCAN DFPT Γ-point phonons, permittivity and Born charges with their ground state (30 atoms, 24 k-points, further k-points of its own for the field's response): 72 s on 16 vCPUs (AMD EPYC).", "pydefect, finite-size charge corrections, 16 runs: 2 to 4 s each on 4 vCPUs, summing to 37 s.", "Its runs, timed or not, include those on the perfect crystal, and any on an element, but not those behind its hull of competing phases."]}}